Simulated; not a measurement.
{"formula": "B2H6", "space_group": "P2_1/c", "property": "relaxed structure and formation energy", "method": {"name": "r²SCAN+rVV10", "program": "dft", "known_error": "On molecular and organic crystals with hydrogen in our tests, none with a Hubbard U, it put 14 formation energies 0.1 eV per atom below their measured enthalpies, and made volumes 5% too small, on average. Its competing phases and elements may have used any of our builds. Put on one zero, their energies agreed within 0.13 meV per atom in nine of ten, but about one magnetic run in fifty ended in another state."}, "notes": ["A learned potential took the relaxation's first steps, and DFT finished it. No distortion of lower symmetry was looked for, except any that an order of spins or orbitals brings, so the crystal may be unstable against one.", "The hull is built from a list of measured and predicted phases of these elements, in the same method. Most of those were relaxed by a learned potential and then loosely by DFT, which in a few left the potential's cell as it was.", "The formation energy leaves out zero-point energy, which matters with so much hydrogen.", "The cohesive energy is relative to free atoms, and not to free molecules.", "A label such as H1 counts that element's sites, in the structure's order.", "The formation energy is relative to α-rhombohedral B and H₂ molecules.", "Our list of phases has no other structure of this formula, so none was compared.", "In a crystal of molecules, the gap in r²SCAN+rVV10 was typically 35 to 45% narrower than by G₀W₀ in our tests."], "values": {"formation_energy_eV_per_atom": -0.04, "energy_above_hull_meV_per_atom": 14, "cohesive_energy_eV_per_atom": 3.37, "band_gap_eV": 5.75, "gap_is_direct": false, "least_direct_gap_eV": 5.87, "density_g_per_cm3": 0.66, "volume_Å3_per_atom": 8.73, "magnetic_order": "none", "dimensions_of_bonding": 0, "is_polar": false, "nearest_neighbours_Å": {"B–H": 1.19}, "neighbours": {"B": "4 H (2 at 1.19 and 2 at 1.31 Å) and 1 B at 1.74 Å", "H1": "1 B at 1.19 Å", "H2": "2 B at 1.31 Å (83° apart)", "H3": "1 B at 1.19 Å"}, "lowest_mixture_of_other_formulas": [{"formula": "B10H14", "space_group": "P2/c", "share_of_atoms": 0.6, "formation_energy_eV_per_atom": -0.088, "structure_is_from": "the Materials Project"}, {"formula": "H2", "space_group": "I4/mmm", "share_of_atoms": 0.4, "formation_energy_eV_per_atom": -0.004, "structure_is_from": "the Materials Project"}], "energy_above_that_mixture_meV_per_atom": 14}, "measured": ["Measured at an unlisted temperature: a = 4.404 Å, b = 6.501 Å, c = 6.244 Å and β = 117.40° (Hübschle et al., Zeitschrift für anorganische und allgemeine Chemie 630, 1313, 2004; COD 1535674). The relaxed volume is 12.0% smaller. In the measured cell, the relaxed fractional coordinates put every atom within 0.10 Å of its measured place.", "Measured on B2H6 (phase not stated): density 0.577 g/cm³ (90 K, solid diborane).", "Measured: volume 9.92 Å³/atom (diffraction)."], "structure": {"cell": {"a": 4.222, "b": 6.114, "c": 6.011, "beta": 115.87}, "sites": [["B", "4e", 0.1469, 0.0437, 0.1471], ["H", "4e", 0.0992, 0.5077, 0.821], ["H", "4e", 0.143, 0.6322, 0.5202], ["H", "4e", 0.3907, 0.1544, 0.1693]], "relaxed_in": "r²SCAN+rVV10", "before_relaxation": {"source": "a measured one from the Crystallography Open Database", "space_group": "P2_1/c", "cell": {"a": 4.404, "b": 6.501, "c": 6.244, "beta": 117.4}, "sites": [["B", "4e", 0.143, 0.0413, 0.1451], ["H", "4e", 0.094, 0.507, 0.806], ["H", "4e", 0.141, 0.626, 0.521], ["H", "4e", 0.372, 0.146, 0.169]]}}, "notes_on_the_results": {"notes": ["Its volume ends 12% smaller than in the measured structure from which it began. The calculation leaves out thermal and zero-point expansion.", "Through its 4 H, B shares an edge with 1 B.", "The strongest bonds, judged by their lengths, form separate B₂H₆ groups, and the shortest contact between those is H–H at 2.42 Å. Between atoms other than H it is B–B at 3.71 Å.", "The relaxed crystal is itself among the listed phases, one from the Materials Project, and the Materials Project or the COD lists a sample in its space group.", "No moments survive from a start with parallel spins.", "The band gap is indirect, from a point near k = (0.09, 0.03, −0.29) to a point near k = (0.26, 0, −0.11). The least direct gap lies at a point near k = (0.15, 0, −0.14). Here k is in the reciprocal axes of the conventional cell."]}, "run_times": {"relaxation_and_ground_state": ["r²SCAN+rVV10 single point (16 atoms, 60 k-points, spin-polarised): 9 s on 4 vCPUs (AMD EPYC).", "r²SCAN+rVV10 relaxation, 3 runs (16 atoms): from 6 s (72 k-points, 2 steps) to 10 s (60 k-points, 11 steps) on 16 vCPUs (AMD EPYC), summing to 24 s.", "r²SCAN+rVV10 single point with band energies (16 atoms, 72 k-points, bands at 136 k-points): 7 s on 16 vCPUs (AMD EPYC).", "r²SCAN+rVV10 single point with band energies, 2 runs (16 atoms, 72 k-points): 7 s (bands at 25 k-points) and 8 s (bands at 41 k-points) on 4 vCPUs (AMD EPYC).", "Together these used 9.9 vCPU-minutes."]}}